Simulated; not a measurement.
{"formula": "C2H6NaO3PSe", "space_group": "P2_1/c", "property": "electric field gradients and quadrupole couplings", "method": {"name": "r²SCAN+rVV10", "program": "dft", "known_error": "In our tests on 74 crystals, 83 quadrupole couplings of various elements lay typically 10% from the measured ones, and within 25% four times in five, though small ones can be far off."}, "notes": ["The gradients are for atoms at rest. Vzz is the tensor's principal value of largest size. A coupling is the size of eQVzz/h, for the isotope's tabulated quadrupole moment Q (Stone, IAEA, INDC(NDS)-0833, 2021). A site's number counts its element's sites in the structure's order.", "Our tests had no ²H. Where water or a CH₃, NH₃ or NH₄ group turns, a measured coupling is an average, and can be far smaller.", "The remaining notes are on the crystal's structure and ground state.", "The gap in r²SCAN+rVV10 is typically 20 to 30% too narrow, by our tests."], "values": {"sites": {"Na": {"Vzz_1e21_V_per_m2": -1.38, "asymmetry": 0.06, "Vzz_axis": "at 18° to its shortest bond (to O)", "isotope": "23Na", "quadrupole_coupling_size_MHz": 3.47, "highest_NQR_line_MHz": 1.74}, "H1": {"Vzz_1e21_V_per_m2": 2.79, "asymmetry": 0.08, "isotope": "2H", "quadrupole_coupling_size_MHz": 0.193, "highest_NQR_line_MHz": 0.148}, "H2": {"Vzz_1e21_V_per_m2": 2.67, "asymmetry": 0.09, "isotope": "2H", "quadrupole_coupling_size_MHz": 0.185, "highest_NQR_line_MHz": 0.142}, "H3": {"Vzz_1e21_V_per_m2": 2.7, "asymmetry": 0.09, "isotope": "2H", "quadrupole_coupling_size_MHz": 0.186, "highest_NQR_line_MHz": 0.144}, "H4": {"Vzz_1e21_V_per_m2": 2.79, "asymmetry": 0.02, "isotope": "2H", "quadrupole_coupling_size_MHz": 0.193, "highest_NQR_line_MHz": 0.145}, "H5": {"Vzz_1e21_V_per_m2": 2.83, "asymmetry": 0.02, "isotope": "2H", "quadrupole_coupling_size_MHz": 0.196, "highest_NQR_line_MHz": 0.148}, "H6": {"Vzz_1e21_V_per_m2": 2.81, "asymmetry": 0.02, "isotope": "2H", "quadrupole_coupling_size_MHz": 0.194, "highest_NQR_line_MHz": 0.147}, "C1": {"Vzz_1e21_V_per_m2": 4.95, "asymmetry": 0.07}, "C2": {"Vzz_1e21_V_per_m2": 2.87, "asymmetry": 0.1}, "P": {"Vzz_1e21_V_per_m2": -5.45, "asymmetry": 0.79}, "O1": {"Vzz_1e21_V_per_m2": 7.32, "asymmetry": 0.08, "isotope": "17O", "quadrupole_coupling_size_MHz": 4.53, "highest_NQR_line_MHz": 1.36}, "O2": {"Vzz_1e21_V_per_m2": 7.52, "asymmetry": 0.12, "isotope": "17O", "quadrupole_coupling_size_MHz": 4.66, "highest_NQR_line_MHz": 1.39}, "O3": {"Vzz_1e21_V_per_m2": 15.2, "asymmetry": 0.69, "isotope": "17O", "quadrupole_coupling_size_MHz": 9.42, "highest_NQR_line_MHz": 2.62}, "Se": {"Vzz_1e21_V_per_m2": -50.5, "asymmetry": 0.57}}}, "structure": {"cell": {"a": 10.811, "b": 8.912, "c": 6.524, "beta": 93.95}, "sites": [["Na", "4e", 0.0266, 0.2203, 0.4136], ["H", "4e", 0.2503, 0.0953, 0.3486], ["H", "4e", 0.1741, 0.5777, 0.782], ["H", "4e", 0.3269, -0.0431, 0.2066], ["H", "4e", 0.3382, 0.1953, 0.6503], ["H", "4e", 0.452, 0.1688, 0.8613], ["H", "4e", 0.4874, 0.1211, 0.607], ["C", "4e", 0.2374, 0.4919, 0.7322], ["C", "4e", 0.4144, 0.126, 0.7139], ["P", "4e", 0.165, 0.5165, 0.3393], ["O", "4e", 0.1008, 0.6616, 0.3768], ["O", "4e", 0.1035, 0.0936, 0.6918], ["O", "4e", 0.1878, 0.0803, 0.0472], ["Se", "4e", 0.3542, 0.5798, 0.2484]], "relaxed_in": "r²SCAN+rVV10", "starting_structure": "a measured one from the Crystallography Open Database"}, "ground_state": {"method": "r²SCAN+rVV10", "program": "dft", "energy_above_hull_meV_per_atom": 128, "magnetic_order": "none"}, "notes_on_the_results": {"notes": ["Among the atoms of Na, Vzz lies along 2 different directions.", "The remaining notes are on the crystal's structure and ground state.", "Its volume ends 8% smaller than in the measured structure from which it began. The calculation leaves out thermal and zero-point expansion."]}, "run_times": {"this_property": ["r²SCAN+rVV10 single point with electric field gradients (56 atoms, 72 k-points): 23 s on 16 vCPUs (AMD EPYC)."]}}